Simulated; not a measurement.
{"formula": "CrSb3(PO4)6", "space_group": "R3", "property": "refractive index and optical absorption", "method": {"name": "r²SCAN+U by independent particles, moved to HSE06's gap, without excitons, local fields, phonons or spin–orbit coupling", "program": "dft", "known_error": "We have no test on magnets, and in our tests on 54 other crystals with direct gaps over 1.2 eV, it missed the refractive index measured below the gap by 3% on average."}, "notes": ["In a magnet one shift for all transitions is crude, and those within an ion's own shell, which colour many such crystals, are missing. If p, d or f levels of Sb form a band edge, spin–orbit coupling mixes them, which can brighten a weak or forbidden transition, though not one that parity forbids, and can shrink the spread between polarisations.", "The onsets share the error of HSE06's gap. In our tests on 44 magnetic insulators of 3d metals, HSE06 missed the measured gap, mostly an edge of absorption, by 0.7 eV on average, and was usually too wide.", "The remaining notes are on the crystal's structure and ground state.", "In our tests on oxides, the gap in r²SCAN with a U missed measured ones by 0.5 eV on average, and was about as often too wide as too narrow.", "r²SCAN+U can choose the wrong magnetic order, or give one to a crystal that really has none."], "caution": "The crystal's structure or ground state is in some doubt; see the notes after the results.", "structure": {"cell": {"a": 8.295, "c": 22.231}, "sites": [["Cr", "3a", 0, 0, -0.0003], ["Sb", "3a", 0, 0, 0.2088], ["Sb", "3a", 0, 0, 0.4943], ["Sb", "3a", 0, 0, 0.7029], ["P", "9b", 0.0016, 0.7127, 0.6028], ["P", "9b", 0.0033, 0.2853, 0.0994], ["O", "9b", -0.0011, 0.8029, 0.5422], ["O", "9b", 0.0322, 0.2019, 0.4416], ["O", "9b", 0.0819, 0.22, 0.7537], ["O", "9b", 0.0819, 0.2197, 0.0511], ["O", "9b", 0.1434, 0.4611, 0.8275], ["O", "9b", 0.1638, 0.6938, 0.9297], ["O", "9b", 0.1938, 0.7527, 0.6166], ["O", "9b", 0.1978, 0.7527, 0.3187]], "relaxed_in": "r²SCAN+U (U = 1 eV on Cr)", "starting_structure": "a calculated one from the Alexandria database"}, "values": {"refractive_index_at_long_wavelengths": 1.65, "electronic_permittivity": 2.73, "refractive_index_at_589_nm": 1.67, "refractive_index_at_589_nm_by_polarisation": {"across c": 1.68, "along c": 1.66}, "birefringence_at_long_wavelengths": 0.011, "birefringence_at_589_nm": 0.012, "abbe_number": 54, "onset_of_direct_absorption_at_1_per_μm_eV": 4.8, "onset_above_band_gap_eV": 0.7, "onset_of_direct_absorption_at_10_per_μm_eV": 6.07, "direct_absorption_at_589_nm_per_μm": 0, "efficiency_of_an_ideal_solar_cell_0.5_μm_thick_by_direct_absorption_percent": 0.0}, "ground_state": {"method": "r²SCAN+U", "program": "dft", "energy_above_hull_meV_per_atom": 0, "magnetic_order": "ferromagnetic", "kind_of_order_is_decided_in_this_method": false}, "notes_on_the_results": {"notes": ["Every transition is moved up by 1.33 eV, which makes the least direct gap 4.16 eV, as in HSE06. The band gap in HSE06 is 4.10 eV, and without phonons nothing is absorbed between the two.", "The transition across r²SCAN+U's least direct gap, at Γ, is forbidden or nearly so: its Kane energy 2|p|²/m is under 0.01 eV. The first transition at that point whose mean Kane energy is 1 eV or more lies 2.62 eV higher.", "Direct absorption that is under 1 per μm, but can still matter in a thick piece, begins at the least direct gap of 4.16 eV.", "Some polarisation reaches 1 per μm at 4.77 eV, and at 4.86 eV all of them do, a spread of 0.09 eV. By axis, it is first reached at 4.77 eV across c and 4.86 eV along c.", "Up to 11 eV, the mean ε₂, smoothed, has a peak of 1.8 at 7.7 eV.", "The remaining notes are on the crystal's structure and ground state.", "The magnetic order is undecided, since the lowest states are too close to rank with confidence. The spins lie 8.3 Å or more apart and hardly couple, so they would be paramagnetic at all but the lowest temperatures."]}, "run_times": {"this_property": ["HSE06 single point with band energies (34 atoms, 16 k-points, bands at 3 k-points, spin-polarised): 1.9 min on 16 vCPUs (AMD EPYC).", "r²SCAN+U single point with independent-particle optics, 2 runs (34 atoms, 128 k-points, spin-polarised): 2.0 min (1 k-point for the optics, 57 empty bands) and 24 min (102 empty bands) on 16 vCPUs (AMD EPYC).", "Together these used 7.3 vCPU-hours."]}}